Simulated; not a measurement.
{"formula": "Ca4Ag3Sn", "space_group": "Pmm2", "property": "plasma frequency and Fermi velocity", "method": {"name": "r²SCAN", "program": "The DFT code and BoltzTraP2 26.3.1", "known_error": "In our tests on 28 metals, its plasma frequencies missed the measured ones by 13% in the median and were mostly too high, most of all in the magnets Fe and FeSn, at 1.7 and 2.6 times the measured."}, "notes": ["BoltzTraP2 interpolated the bands from 441 irreducible k-points. The sums over the Fermi surface are at 300 K, without spin–orbit coupling. The plasma frequency is Drude's, unscreened. All electrons are taken to have one mean free path λ, which isn't calculated. Correlations that make electrons heavier are left out."], "caution": "The crystal's structure or ground state is in some doubt; see the notes after the results.", "values": {"plasma_frequency_eV": 3.51, "rms_fermi_velocity_1e5_m_per_s": 4.98, "resistivity_times_mean_free_path_1e-16_ohm_m2": 22.0, "lowest_plasma_frequency_eV": 2.57, "highest_plasma_frequency_eV": 4.49, "resistivity_times_mean_free_path_along_best_axis_1e-16_ohm_m2": 14.1, "resistivity_times_mean_free_path_along_worst_axis_1e-16_ohm_m2": 36.2}, "structure": {"cell": {"a": 4.017, "b": 4.761, "c": 11.496}, "sites": [["Ca", "1a", 0, 0, 0], ["Ca", "1b", 0, 0.5, 0.2909], ["Ca", "1c", 0.5, 0, 0.5013], ["Ca", "1d", 0.5, 0.5, 0.7827], ["Ag", "1a", 0, 0, 0.7133], ["Ag", "1b", 0, 0.5, 0.5728], ["Ag", "1c", 0.5, 0, 0.2197], ["Sn", "1d", 0.5, 0.5, 0.0663]], "relaxed_in": "r²SCAN", "starting_structure": "a calculated one from the Alexandria database"}, "ground_state": {"method": "r²SCAN", "program": "dft", "energy_above_hull_meV_per_atom": 64, "magnetic_order": "none"}, "notes_on_the_results": {"notes": ["The plasma frequency is 4.49 eV along a, 3.21 along b and 2.57 along c, with a root mean square of 3.51. On their own k-mesh, these sums have 0.52 states per eV and atom at the Fermi level.", "The resistivity times λ is 14.1 × 10⁻¹⁶ Ω m² along a, 26.3 along b and 36.2 along c, with a harmonic mean of 22.0.", "The remaining notes are on the crystal's structure and ground state.", "Another structure of this formula, one from Alexandria in space group R-3m, lies 29 meV per atom below the crystal."]}, "run_times": {"this_property": ["r²SCAN single point with band energies (8 atoms, 210 k-points, bands at 72 k-points): 57 s on 4 vCPUs (Intel Xeon).", "r²SCAN single point with band energies, 4 runs (8 atoms, 210 k-points): from 12 s (bands at 441 k-points) to 26 s (bands at 320 k-points) on 16 vCPUs, summing to 71 s.", "BoltzTraP2, band interpolation and Boltzmann transport, 3 runs (8 atoms): from 4 s (6 bands, 72 irreducible k-points) to 5 s (8 bands, 441 irreducible k-points) on 4 vCPUs (AMD EPYC), summing to 13 s.", "Together these used 24 vCPU-minutes."]}}